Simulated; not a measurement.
{"formula": "Fe3Ni5", "space_group": "Cmmm", "property": "magnetic ground state among collinear orders", "method": {"name": "r²SCAN", "program": "dft", "known_error": "On metals of V to Ni other than oxides and halides in our tests, it told rightly whether a magnet has a net moment or is an antiferromagnet in 82 of 96, made strong magnets' net moments 14% too large on average, and gave moments to 13 of 22 that have no magnetic order. Its competing phases and elements may have used one too. Put on one zero, their energies agreed within 0.13 meV per atom in nine of ten, but about one magnetic run in fifty ended in another state."}, "notes": ["The moments are spins alone, and a site's is that within a sphere whose radius is about 0.4 of its atom's shortest bond.", "A label such as Fe1 counts that element's sites, in the structure's order.", "Moments that are too large can reverse the polarisation's sign, as they do in iron.", "r²SCAN puts the magnetic metals Cr, Fe and Co too low in energy beside many of their compounds, so one that has been made can seem unstable, most of all where that element is among its competing phases.", "In our tests r²SCAN made most magnetic metals' net moments too large, a few by over half. A weak moment can be several times too large, and even a large one may not be real."], "caution": "Some of these results are doubtful; see the notes after them.", "values": {"magnetic_order": "ferromagnetic", "kind_of_order_is_decided_in_this_method": true, "net_moment_μB_per_formula_unit": 12.38, "magnetisation_T": 1.64, "site_moments_μB": {"Fe1": 2.89, "Fe2": 3.09, "Ni1": 0.85, "Ni2": 0.8, "Ni3": 0.78}, "spin_polarisation_at_fermi_level_percent": -51, "list_of_orders": [{"order": "parallel spins", "energy_meV_per_magnetic_atom": 0}, {"order": "spins opposed in none of the Fe1–Fe2 pairs at 2.52 Å, all of the Fe2–Fe2 pairs at 3.50 Å, none of the Fe1–Fe1 pairs at 3.52 Å and 1/4 of the Fe2–Fe2 pairs at 3.52 Å", "energy_meV_per_magnetic_atom": 84}, {"order": "spins opposed in none of the Fe1–Fe2 pairs at 2.52 Å, none of the Fe2–Fe2 pairs at 3.50 Å, none of the Fe1–Fe1 pairs at 3.52 Å and half of the Fe2–Fe2 pairs at 3.52 Å", "energy_meV_per_magnetic_atom": 107}, {"order": "spins opposed in all of the Fe1–Fe2 pairs at 2.52 Å, none of the Fe2–Fe2 pairs at 3.50 Å, none of the Fe1–Fe1 pairs at 3.52 Å and half of the Fe2–Fe2 pairs at 3.52 Å", "energy_meV_per_magnetic_atom": 125}]}, "structure": {"cell": {"a": 7.062, "b": 7.113, "c": 3.51}, "sites": [["Fe", "2a", 0, 0, 0], ["Fe", "4j", 0, 0.2541, 0.5], ["Ni", "2b", 0.5, 0, 0], ["Ni", "4e", 0.25, 0.25, 0], ["Ni", "4h", 0.2502, 0, 0.5]], "relaxed_in": "r²SCAN", "starting_structure": "a calculated one from the Alexandria database"}, "ground_state": {"method": "r²SCAN", "program": "dft", "energy_above_hull_meV_per_atom": 13}, "notes_on_the_results": {"notes": ["By their coarse meshes of k-points, the list's energies can be several meV off.", "The polarisation is averaged over about 0.1 eV, and is negative since it favours the minority spin.", "This is the lowest state found from 16 collinear starts. The list's distances and energies, per Fe or Ni atom, are from rougher runs with fewer k-points, on the structure relaxed from parallel spins. With the two compared states relaxed and with the full k-points, the best other state lies 82 meV per Fe or Ni atom higher. The list leaves out further states, from +126 up."]}}